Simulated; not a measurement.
{"formula": "Lu2Si2O7", "space_group": "P4_32_12", "property": "surface energy and band edges", "of": {"face": "(0 0 1)", "termination": "half a plane of Lu2Si2O2, with O at 0.64 Å, O at 0.94 Å, O at 1.52 Å, O at 2.10 Å, O at 2.40 Å, Lu2Si2O2 at 3.01 Å, O at 3.63 Å, O at 3.93 Å, O at 4.51 Å, O at 5.09 Å, O at 5.39 Å, Lu2Si2O2 at 6.00 Å, O at 6.61 Å, O at 6.92 Å, O at 7.50 Å, O at 8.07 Å, O at 8.38 Å and Lu2Si2O2 at 8.99 Å beneath it as cut"}, "method": {"name": "r²SCAN on a slab, with HSE06 for the band edges that are marked so", "program": "dft", "known_error": "In our tests on ten faces, ionisation energies were on average 0.4 eV off in HSE06 and 0.8 in r²SCAN, and up to 1.1 and 1.7 too low (MgO), and seven faces' affinities 0.3 and 0.4 eV off on average, and up to 0.9 and 1.2; the surface energy is untested."}, "notes": ["The cut parts groups that share a corner in the crystal, and leaves the bridging O on only one of them. Such a face may bond again in a way that wasn't found, and lie much lower.", "The band edges are the crystal's own, and leave out the face's states in the gap.", "The cut leaves half of one plane on each side, and a face that ends in a whole plane can have very different values.", "The cut breaks 18.6 Lu–O (2.24 to 2.49 Å) and 4.7 Si–O (1.64 Å) bonds per nm², for the two new faces together.", "The slab is bare and stoichiometric. A learned potential (PET-OMat) chose its cut and starting positions, from which r²SCAN relaxed it, with its middle held. A reconstruction may have been missed.", "The remaining notes are on the crystal's structure and ground state.", "A real form can lie above another if it is made at high pressure or temperature. DFT can also misrank two forms, as r²SCAN puts rutile above anatase, and hcp Co above bcc.", "The gap in r²SCAN is typically 20 to 30% too narrow, by our tests."], "caution": "Some of these results are doubtful; see the notes after them.", "structure": {"cell": {"a": 6.556, "c": 11.953}, "sites": [["Lu", "8b", 0.1247, 0.3523, 0.3841], ["Si", "8b", 0.0987, 0.1528, 0.8721], ["O", "4a", 0.185, 0.185, 0], ["O", "8b", 0.0286, 0.0684, 0.6248], ["O", "8b", 0.0535, 0.6649, 0.3238], ["O", "8b", 0.1385, 0.3058, 0.2017]], "relaxed_in": "r²SCAN", "starting_structure": "a measured one from the Crystallography Open Database", "slab": {"atoms": 88, "thickness_A": 23.9, "surface_cell": {"a": 6.56, "b": 6.56, "gamma": 90.0}}}, "values": {"surface_energy_J_per_m2": 1.29, "ionisation_energy_eV": 6.51, "electron_affinity_eV": 0.63, "ionisation_energy_hse06_eV": 7.33, "electron_affinity_hse06_eV": 0.3, "gap_at_face_eV": 4.73, "filled_surface_states_above_valence_top_eV": 0.47, "empty_surface_states_below_conduction_bottom_eV": 0.67, "tensile_surface_stress_averaged_over_directions_N_per_m": -1.8, "outer_atoms_move_out_from_slab_middle_A": {"Si": -0.73, "O": 0.23, "Lu": -0.46}}, "ground_state": {"method": "r²SCAN", "program": "dft", "energy_above_hull_meV_per_atom": 9, "magnetic_order": "none"}, "notes_on_the_results": {"notes": ["Relaxing forms new Si–O bonds of 1.79 Å in place of severed ones.", "It moves Lu atoms by up to 1.1 Å, so the values are of a face that has rearranged, and may no longer end as it was cut.", "The lowest of the face's empty states lies only 1.31 eV under the vacuum level, and so may reach well outside the face.", "The remaining notes are on the crystal's structure and ground state.", "The crystal lies 9 meV per atom above another structure of this formula, a measured one (COD 8100597) in space group C2/m."]}, "run_times": {"this_property": ["The learned potential PET-OMat, first guess at the structure, which DFT may not use (44 atoms): 11 s on 4 vCPUs (AMD EPYC).", "The learned potential PET-OMat, screening and relaxations of candidate slabs, 4 runs: from 4.5 min (at most 128 atoms, 1 face) to 28 min (at most 200 atoms, 9 faces) on 16 vCPUs, summing to 47 min.", "r²SCAN relaxation in a fixed cell, 6 runs (cell with vacuum): from 26 s (44 atoms, 9 k-points, 6 steps) to 1.7 min (132 atoms, 6 k-points, 7 steps) on 16 vCPUs (AMD EPYC), summing to 7.3 min.", "r²SCAN single point, 8 runs (cell with vacuum): from 22 s (44 atoms, 16 k-points) to 1.9 min (132 atoms, 8 k-points) on 16 vCPUs (AMD EPYC), summing to 7.2 min.", "r²SCAN single point, 4 runs (44 atoms): from 31 s (4 k-points, cell with vacuum) to 62 s (40 k-points) on 4 vCPUs (AMD EPYC), summing to 3.0 min.", "r²SCAN single point with band energies, 3 runs (cell with vacuum): from 1.7 min (88 atoms, 16 k-points, bands at 16 k-points) to 3.5 min (132 atoms, 8 k-points, bands at 14 k-points) on 16 vCPUs (AMD EPYC), summing to 8.4 min.", "r²SCAN single point with band energies, 2 runs (44 atoms, 18 k-points, bands at 1 k-point): 22 to 23 s each on 4 vCPUs (AMD EPYC).", "HSE06 single point with band energies (44 atoms, 18 k-points, bands at 2 k-points): 64 s on 16 vCPUs (AMD EPYC).", "HSE06 single point, 3 runs (cell with vacuum): from 41 s (44 atoms, 4 k-points) to 2.5 min (88 atoms, 4 k-points) on 16 vCPUs (AMD EPYC), summing to 4.5 min.", "Together these used 20 vCPU-hours.", "These runs were for 3 cuts of its faces together."]}}